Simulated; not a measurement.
{"formula": "Rb3GdV2O8", "space_group": "P-3m1", "property": "refractive index and optical absorption", "method": {"name": "r²SCAN by independent particles, moved to HSE06's gap, without excitons, local fields, phonons or spin–orbit coupling", "program": "dft", "known_error": "We have no test on magnets, and in our tests on 54 other crystals with direct gaps over 1.2 eV, it missed the refractive index measured below the gap by 3% on average."}, "notes": ["In a magnet one shift for all transitions is crude, and those within an ion's own shell, which colour many such crystals, are missing. r²SCAN misplaces the f levels of Gd, so the transitions from or to them are unreliable.", "The onsets share the error of HSE06's gap. In our tests on 35 oxides of early transition metals to which it gave over 4 eV, HSE06's gap was always wider than the measured one, mostly an edge of absorption, by 1.0 eV on average.", "The remaining notes are on the crystal's structure and ground state.", "In a wide-gap oxide of Ti, V, Nb, Ta, Mo or W, the gap in r²SCAN is typically 0 to 15% below the measured edge of absorption, by our tests.", "r²SCAN can choose the wrong magnetic order, or give one to a crystal that really has none."], "caution": "The crystal's structure or ground state is in some doubt; see the notes after the results.", "values": {"refractive_index_at_long_wavelengths": 1.83, "electronic_permittivity": 3.35, "refractive_index_at_589_nm": 1.87, "refractive_index_at_589_nm_by_polarisation": {"across c": 1.85, "along c": 1.9}, "birefringence_at_long_wavelengths": 0.049, "birefringence_at_589_nm": 0.052, "abbe_number": 30, "onset_of_direct_absorption_at_1_per_μm_eV": 5.06, "onset_above_band_gap_eV": 0.12, "onset_of_direct_absorption_at_10_per_μm_eV": 5.33, "direct_absorption_at_589_nm_per_μm": 0, "efficiency_of_an_ideal_solar_cell_0.5_μm_thick_by_direct_absorption_percent": 0.0}, "structure": {"cell": {"a": 6.038, "c": 7.866}, "sites": [["Rb", "1a", 0, 0, 0], ["Rb", "2d", "1/3", "2/3", 0.303], ["Gd", "1b", 0, 0, 0.5], ["V", "2d", "1/3", "2/3", 0.7473], ["O", "2d", "1/3", "2/3", 0.9568], ["O", "6i", 0.1771, 0.8229, 0.6721]], "relaxed_in": "r²SCAN", "starting_structure": "a calculated one, made by putting other elements into a structure from the Materials Project or the Crystallography Open Database and relaxing it with the learned potential PET-OMat"}, "ground_state": {"method": "r²SCAN", "program": "dft", "energy_above_hull_meV_per_atom": 0, "magnetic_order": "ferromagnetic", "kind_of_order_is_decided_in_this_method": false}, "notes_on_the_results": {"notes": ["Every transition is moved up by 1.20 eV, which makes the least direct gap 5.05 eV, as in HSE06. The band gap in HSE06 is 4.94 eV, and without phonons nothing is absorbed between the two.", "The transition across r²SCAN's least direct gap, at Γ, is weak: its Kane energy 2|p|²/m is 0.59 eV, as a mean over polarisations (0.34 across c and 1.1 along c). Several states lie at each end, and the Kane energy is summed over those at one end. The first transition at that point whose mean Kane energy is 1 eV or more lies 0.20 eV higher.", "The polarisations' onsets lie close together: their spread, from where one reaches 1 per μm to where all do, is 0.03 eV.", "Up to 12 eV, the mean ε₂, smoothed by 0.1 eV, has 5 peaks, of which the lowest in energy and the most prominent are 3.9 at 5.7 eV, 3.6 at 7.1 eV, 4.0 at 8.2 eV and 4.1 at 9.5 eV.", "The remaining notes are on the crystal's structure and ground state.", "The magnetic order is undecided, since the lowest states are too close to rank with confidence.", "The gap depends on the order: in r²SCAN and on the same k-points, another state, with opposed spins and no net moment, has a gap that is 0.05 eV wider."]}, "run_times": {"this_property": ["HSE06 single point with band energies (14 atoms, 18 k-points, bands at 2 k-points, spin-polarised): 28 s on 16 vCPUs (Intel Xeon).", "r²SCAN single point with independent-particle optics (14 atoms, 144 k-points, 135 bands, k·p interpolation between the k-points, spin-polarised): 2.1 min on 4 vCPUs (Intel Xeon).", "r²SCAN single point with independent-particle optics (14 atoms, 144 k-points, 1 k-point for the optics, 50 empty bands, spin-polarised): 1.9 min on 4 vCPUs (Intel Xeon).", "Together these used 23 vCPU-minutes."]}}